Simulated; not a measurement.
{"formula": "Mg2NbN3", "space_group": "C2/c", "property": "point defect", "of": {"defect": "W on Nb's site"}, "method": {"name": "DD-RSH-CAM supercell at one k-point, with the atoms held where r²SCAN left them after a search in PBEsol, and corrected for its size", "program": "VASP 6.6.1, with our DFT code for the band gap and the permittivities, and pydefect 0.10.1 for the correction", "known_error": "Seventeen donors' levels were 0.19 eV from measured ones on average, but the six deeper than 0.1 eV were 0.4 off and the worst 1.7."}, "notes": ["Charges from +1 to −1 were calculated, in a supercell of 72 atoms whose images lie 9.5 Å apart. There, at one mean-value k-point, away from Γ, VASP relaxed eleven defect structures with PBEsol, and then, with r²SCAN, the best at each charge that the defect held. A relaxation stops, often at its first step in the second functional, once it is predicted to gain under 4 meV more in the first or 8 meV in the second, and that gain is counted. One that runs out of steps may have up to 50 meV left. The size correction (after Kumagai and Oba) uses a static permittivity of 11 to 76 by axis.", "Only the nearest neighbours are listed, so longer bonds may be left out.", "Spin–orbit coupling is left out, though it is strong in the 5d shell of W, so any level or spin that involves that shell is less sure.", "The remaining notes are on the crystal's structure and ground state.", "The gap in r²SCAN is typically 20 to 30% too narrow, by our tests."], "caution": "Some of these results are doubtful; see the notes after them.", "structure": {"cell": {"a": 9.485, "b": 6.153, "c": 5.7, "beta": 117.83}, "sites": [["Mg", "8f", 0.1649, 0.0806, 0.0772], ["Nb", "4e", 0, 0.4106, 0.25], ["N", "4e", 0, 0.0995, 0.25], ["N", "8f", 0.1563, 0.4303, 0.0736]], "relaxed_in": "r²SCAN", "starting_structure": "a calculated one from the Materials Project"}, "values": {"host_band_gap_eV": 2.8, "stable_charges": [1, 0], "further_charges_may_be_stable": true, "transition_levels": [{"charges": "+1/0", "above_valence_band_eV": 2.2, "below_conduction_band_eV": 0.59}]}, "ground_state": {"method": "r²SCAN", "program": "our DFT code", "energy_above_hull_meV_per_atom": 0, "magnetic_order": "none"}, "notes_on_the_results": {"notes": ["VASP then ran DD-RSH-CAM on two of the defect's structures and on the perfect cell, with the atoms held. Those are the states that were stable in r²SCAN or might become so, with any other spin that lay lowest in PBEsol but that neither of the two could hold, and the hybrid hasn't tested any other charge. The valence-band top is the perfect cell's highest level, moved by r²SCAN's step from its k-point to the true top, and the gap of 2.8 eV is DD-RSH-CAM's by our DFT code. DD-RSH-CAM's share of exact exchange falls from 100% at short range to 17% at long range, which is the inverse of the crystal's electronic permittivity, and is half way between at 0.4 Å. Where a band edge is made of d levels whose shell isn't full, DD-RSH-CAM's gap can be far too wide: by 1 to 3 eV in the monoxides from MnO to NiO (Liu et al., 2020, J. Phys.: Condens. Matter 32, 015502). In our tests it is 0.7 eV too wide in TiO₂, whose shell is empty, and in LiCoO₂, whose cobalt has no moment, it is 6.5 eV where HSE06 gives 4.2.", "As the Fermi level rises through the gap, the defect's charge goes from +1 to 0. (+1/0) lies 2.20 eV above the valence-band top and 0.59 eV below the conduction-band bottom. No negative state was found to be stable in the gap (but no starting structure put a second electron into the first one's distortion).", "Counting from the valence-band top, the study from r²SCAN's energies, in HSE06's gap of 2.3 eV, has (+1/0) at 2.00 eV. That puts (+1/0) 0.31 eV below HSE06's conduction-band bottom. That study's energy at a charge of 0 isn't plain r²SCAN's, whose self-interaction tends to spread a carrier. The trapped electron's energy is taken from its orbital, as calculated in the same structure without that carrier. Not all of that study's levels are settled.", "At a charge of +1, it has 5 N at 1.85 to 2.10 Å, where Nb had 5 N at 1.91 to 2.15 Å. At a charge of 0, with one unpaired electron and 65% of the atoms' spin on one W, it has 5 N at 1.85 to 2.14 Å, where Nb had 5 N at 1.91 to 2.15 Å.", "With self-interaction taken out, the study in r²SCAN traps an electron 0.31 eV from the conduction-band bottom, at a charge of 0. Methods can differ by half an eV or more on such a carrier, even on one structure.", "Where W has a partly filled d or f shell, its levels are less sure, since its structures and spins come from semilocal functionals, and a hybrid too can misplace such a shell. At a charge of −1 the extra electrons spread widely from each of the search's usual starting structures that settled in PBEsol, whose conduction band lies too low. So four distorted starting structures were relaxed again at a k-point where that band lies 0.45 eV higher. None gave a settled structure with those electrons localised in the gap. A DX centre isn't ruled out."]}, "run_times": {"this_property": ["Our DFT code, r²SCAN DFPT permittivity and Born charges with their ground state (12 atoms, 105 k-points, further k-points of its own for the field's response): 18 s on 4 vCPUs (Intel Xeon 6975P-C).", "Our DFT code, RPA@r²SCAN dielectric matrix at one q-point with its ground state (12 atoms, 4 k-points, 1,320 empty bands, 150 eV screening cutoff): 21 s on 16 vCPUs (Intel Xeon).", "Our DFT code, DD-RSH-CAM single point (12 atoms, 60 k-points): 35 s on 16 vCPUs (AMD EPYC).", "Our DFT code, DD-RSH-CAM's screened stand-in single point with band energies (12 atoms, 60 k-points, bands at 5 k-points): 35 s on 16 vCPUs (AMD EPYC).", "Our DFT code, r²SCAN single point (12 atoms, 60 k-points): 6 s on 4 vCPUs (Intel Xeon 6975P-C).", "Our DFT code, HSE06 single point with band energies (12 atoms, 60 k-points, bands at 5 k-points): 46 s on 16 vCPUs (AMD EPYC).", "Our DFT code, r²SCAN single point with band energies (12 atoms, 5×5×5 k-mesh, bands at 4 k-points): 9 s on 4 vCPUs (AMD EPYC).", "Our DFT code, r²SCAN DFPT Γ-point phonons, permittivity and Born charges with their ground state (12 atoms, 105 k-points, further k-points of its own for the field's response): 44 s on 16 vCPUs (Intel Xeon).", "pydefect, finite-size charge corrections, 19 runs: 2 to 4 s each on 4 vCPUs (AMD EPYC), summing to 59 s.", "Its runs, timed or not, include those on the perfect crystal, and the semilocal search for the defect's structures."]}}